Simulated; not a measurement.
{"formula": "Ca2NpN3", "space_group": "C2/m", "property": "band gap", "method": {"name": "HSE06, without phonons or spin–orbit coupling", "program": "dft", "known_error": "We have no test on such magnets, and in our tests on four magnetic dioxides of actinides HSE06 missed the measured gap by 0.3 eV on average."}, "notes": ["HSE06 with spin–orbit coupling isn't set up here for magnets.", "Spin–orbit coupling, which is left out, splits a partly filled f shell, and may change this gap markedly.", "Coordinates of k are in the reciprocal axes of the conventional cell.", "The remaining notes are on the crystal's structure and ground state.", "A partly filled 5f shell has several states in r²SCAN, and a calculation can end in one that is up to 0.1 eV per atom above the lowest, with another gap and another ranking of the magnetic orders. In our tests, r²SCAN's volumes for metals with moments on uranium, plutonium or americium ran from 6% too small to 15% too large.", "The ground state's moments on neptunium are the spins alone, without the orbital moments that spin–orbit coupling brings. The real moments on neptunium, and their order, may be quite different, and in many such metals they vanish.", "DFT can miss strong correlation in the 5f bands of neptunium, so the real states at the Fermi level may be quite different.", "r²SCAN can give a metal moments that are too large, or that the real one lacks, and can choose the wrong order."], "caution": "Some of these results are doubtful; see the notes after them.", "values": {"band_gap_eV": 1.9, "gap_type": "direct", "valence_top_at": "zone-boundary point k = (0, 0, 0.5)", "conduction_bottom_at": "zone-boundary point k = (0, 0, 0.5)", "least_direct_gap_eV": 1.9, "band_gap_with_spin_orbit_eV": null}, "structure": {"cell": {"a": 6.027, "b": 10.442, "c": 5.998, "beta": 109.67}, "sites": [["Ca", "2a", 0, 0, 0], ["Ca", "2d", 0, 0.5, 0.5], ["Ca", "4g", 0, 0.3359, 0], ["Np", "4h", 0, 0.1669, 0.5], ["N", "4i", 0.213, 0, 0.7215], ["N", "8j", 0.2454, 0.1812, 0.284]], "relaxed_in": "r²SCAN", "starting_structure": "a guess, made by putting other elements into another crystal's structure, and relaxing or resizing it with learned potentials"}, "ground_state": {"method": "r²SCAN", "program": "dft", "energy_above_hull_meV_per_atom": 0, "band_gap_eV": 0.0, "band_gap_with_spin_orbit_eV": 0.0, "magnetic_order": "ferromagnetic", "kind_of_order_is_decided_in_this_method": false}, "notes_on_the_results": {"notes": ["Both edges belong to the majority spin.", "The valence bands are as high at a point near k = (0.4, 0, −0.4), to within 0.01 eV.", "HSE06's state is the lower of two that were found with the d or f orbitals filled differently, by 25 meV per atom.", "The structure was relaxed as a metal's, since r²SCAN leaves it no gap.", "The remaining notes are on the crystal's structure and ground state.", "The magnetic order is undecided, since the lowest states are too close to rank with confidence.", "The ground state's bands, in r²SCAN, touch or overlap only slightly, and that functional can close a real gap.", "Spin–orbit coupling takes the ground state's density of states at the Fermi level from 0.11 to 0.14 per eV per atom."]}, "run_times": {"this_property": ["HSE06 single point with band energies, 4 runs (12 atoms, 100 k-points, bands at 10 k-points, spin-polarised): 7.2 to 39 min each on 16 vCPUs, summing to 85 min.", "PBEsol+U single point, 9 runs (12 atoms, 20 k-points, spin-polarised): 14 s to 1.7 min each on 4 vCPUs (Intel Xeon), summing to 6.7 min.", "PBEsol+U search for the lowest filling of the orbitals (12 atoms, 20 k-points, spin-polarised, light settings): 18 s on 4 vCPUs (Intel Xeon).", "Together these used 23 vCPU-hours."]}}